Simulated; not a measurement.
{"formula": "Li3PuCl8", "space_group": "R-3m", "property": "effective masses", "method": {"name": "r²SCAN+rVV10 without spin–orbit coupling or phonons, as the bare bands' conductivity masses, averaged over each edge's carriers at 300 K", "program": "The DFT code and BoltzTraP2 26.3.1"}, "notes": ["A carrier's mass is the harmonic mean over directions.", "The distance to the next band is the least at one k-point, among the states within 0.1 eV of the edge.", "The moments are held in their order, which a real crystal may have lost at 300 K. Another order, even of nearly the same energy, can halve or double a heavy mass.", "Values are capped at 50 mₑ. A heavier mass is only rough, and the interpolation's noise can make it far too light.", "In reality an actinide's 5f bands are much changed by spin–orbit coupling and by correlation, which are left out, so the figures for any edge that is made of them are only a rough guide.", "The remaining notes are on the crystal's structure and ground state.", "A partly filled 5f shell has several states in r²SCAN, and a calculation can end in one that is up to 0.1 eV per atom above the lowest, with another gap and another ranking of the magnetic orders.", "r²SCAN puts the filled 5f levels of plutonium too high and the empty ones too low, so the real gap may be much wider than r²SCAN's, as it was by 1.5 to 2 eV in our tests of three dioxides.", "r²SCAN+rVV10 can choose the wrong magnetic order, or give one to a crystal that really has none."], "caution": "Some of these results are doubtful; see the notes after them.", "structure": {"cell": {"a": 7.485, "c": 17.187}, "sites": [["Li", "9d", 0.5, 0, 0.5], ["Pu", "3b", 0, 0, 0.5], ["Cl", "6c", 0, 0, 0.2298], ["Cl", "18h", 0.1575, 0.8425, 0.5855]], "relaxed_in": "r²SCAN+rVV10", "starting_structure": "a calculated one from the Alexandria database"}, "values": {"electron_mass_mₑ": "over 50", "electron_masses_by_direction_mₑ": {"in the ab plane": "over 50", "along c": "over 50"}, "electron_density_of_states_mass_mₑ": 21, "effective_density_of_conduction_states_at_300_K_per_cm3": 2.3e+21, "distance_to_the_next_conduction_band_of_its_spin_eV": 0.18, "hole_mass_mₑ": 7.2, "hole_masses_by_direction_mₑ": {"in the ab plane": 13, "along c": 3.8}, "hole_density_of_states_mass_mₑ": 21, "effective_density_of_valence_states_at_300_K_per_cm3": 2.4e+21, "distance_to_the_next_valence_band_of_its_spin_eV": 0.0}, "ground_state": {"method": "r²SCAN+rVV10", "program": "dft", "energy_above_hull_meV_per_atom": 102, "magnetic_order": "antiferromagnetic", "kind_of_order_is_decided_in_this_method": false}, "notes_on_the_results": {"notes": ["Electrons: 470 mₑ in the ab plane and 16000 along c, with a harmonic mean of 700. Their density-of-states mass, with all bands and valleys, is 20.5 mₑ. At the edge's own wavevector, the next band of its spin lies 0.25 eV higher. Among the states within 0.1 eV of the edge, that vertical distance falls to about 0.18 eV.", "Two bands of one spin meet at the valence top, to within 5 meV.", "The gap of these bands, 0.34 eV, is well under HSE06's, 1.11, so their edges may be other states than the real ones, or have other shapes.", "The magnetic cell is twice as large as the crystal's primitive cell. That folds the bands, so the next band can be the same one, brought from another wavevector.", "The remaining notes are on the crystal's structure and ground state.", "The crystal's relaxation began in space group C2/m with 12 atoms in the primitive cell, and ended within 0.03 Å of the higher symmetry of space group R-3m.", "The ground state's moments on plutonium are the spins alone, without the orbital moments that spin–orbit coupling brings. The real moments on plutonium, and their order, may be quite different, or they may vanish.", "The magnetic order is undecided, since the states that were compared may fill their orbitals differently."], "on_the_method": {"known_error": "We have no test on magnets or on bands as narrow as its electrons' and holes', whose masses depend strongly on the functional, and whose real carriers often hop as small polarons."}}, "run_times": {"this_property": ["r²SCAN+rVV10 single point with band energies, 6 runs (24 atoms, 32 k-points, spin-polarised): from 4.1 min (bands at 32 k-points) to 10 min (bands at 320 k-points) on 16 vCPUs (Intel Xeon), summing to 39 min.", "BoltzTraP2, band interpolation and Boltzmann transport (24 atoms, 32 bands, 477 irreducible k-points): 10 s on 4 vCPUs (AMD EPYC).", "Together these used 10 vCPU-hours."]}}